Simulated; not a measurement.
{"formula": "WMo2O6", "space_group": "P4_2/mnm", "property": "altermagnetism and spin splitting", "method": {"name": "r²SCAN+U (U = 3 eV on W and 2.7 eV on Mo)", "program": "dft", "known_error": "Its classing of a given order agreed with a second analysis for all 137 antiferromagnets in our tests, so it is as sure as the calculated order and structure."}, "notes": ["The values leave out spin–orbit coupling.", "The remaining notes are on the crystal's structure and ground state.", "The gap in r²SCAN+U may be too narrow, but a U on Mo or W can also open a gap in a crystal that is really a metal.", "r²SCAN+U can choose the wrong magnetic order, or give one to a crystal that really has none."], "caution": "The crystal's structure or ground state is in some doubt; see the notes after the results.", "values": {"is_altermagnet": false, "largest_spin_moment_within_a_sphere_μB": 1.67, "best_other_order_less_best_altermagnet_meV_per_magnetic_atom": -41}, "structure": {"cell": {"a": 4.776, "c": 9.368}, "sites": [["W", "2a", 0, 0, 0], ["Mo", "4e", 0, 0, 0.3359], ["O", "4f", 0.2873, 0.2873, 0], ["O", "8j", 0.3106, 0.3106, 0.3477]], "relaxed_in": "r²SCAN+U (U = 3 eV on W and 2.7 eV on Mo)", "starting_structure": "a calculated one from the Alexandria database"}, "ground_state": {"method": "r²SCAN+U", "program": "dft", "energy_above_hull_meV_per_atom": 0, "magnetic_order": "antiferromagnetic"}, "notes_on_the_results": {"notes": ["In the calculated order, spins are opposed in all of the Mo–Mo pairs at 3.07 Å and in all at 3.74 Å. The real crystal's pattern can be another.", "It isn't an altermagnet, since an inversion takes one spin's atoms to the other's, which makes the two spins' bands the same at every k-point. Of the orders that were searched, the best altermagnet lies 41 meV per Mo higher. That compares the best order of each sort on the structure and k-points of the search's rougher runs, and so leaves out what each gains by relaxing.", "The remaining notes are on the crystal's structure and ground state.", "A U works against bonds between atoms of Mo or W, and favours moments in their place: in our tests with r²SCAN, it removed the pairs of MoO₂'s measured structure, and took the real La₂Mo₂O₇ from 9 to 67 meV per atom above the hull. Here such atoms have moments and lie near enough to bond, so those moments, the structure and any gap may be false, and the crystal may seem more stable than it is."]}}